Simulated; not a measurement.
{"material": "P6₃/mmc WB₂(0001) on Fm-3m PtSn₂(111)", "family": "joints between two conductors", "design": {"substrate": "PtSn2", "film": "WB2", "fit": 1}, "method": "One abrupt interface between two stoichiometric slabs in vacuum, at 0 K, with the film strained to the substrate. Indices are on the axes of each space group's standard setting. Each crystal was relaxed beforehand in r²SCAN+rVV10 in VASP. The learned potential PET-MAD ranked its faces and endings, and with D3 chose the arrangement, and but for magnetic metals and some other magnets set the film's thinning and inner displacements and each slab's far face, which DFT holds as they are. r²SCAN+rVV10 in our DFT code (PAW, 480 eV, dipole correction) relaxed up to 6 Å on each side of the interface, and the same atoms of each slab alone, for up to three pairs of endings. The values are those of the pair with the highest work of separation less the cost of its two cuts, which is the potential's less what the bare slabs gain in DFT.", "check_against_measurements": {"summary": "The works were compared with published values for 30 pairs. The 6 pairs of solid elements, whose values rest on estimated surface energies, were 0.27 J/m² off (root mean square), but the 24 of a metal on a carbide, nitride or boride, mostly measured as liquid drops and then raised by 28% (the median by which the solid metals' calculated surface energies exceed their liquids' measured surface tensions), were 1.3 J/m² too high on average, and their differences hardly beat predicting none (1.15 against 1.26 J/m²). The work functions of 41 faces, nearly all of elements, were 0.31 eV off, and 0.11 eV too low on average. Works between other compounds, and the distance, are unchecked. About a fifth of the library was added after this comparison: most of its magnets, ordered alloys and semimetals, every crystal of over 24 atoms, and those with Pr, Nd or a noble gas.", "properties": {"work of separation": {"bar": "missed, with an error in a change of 1.18 J/m², against a bar of 0.45 and 1.44 for predicting no change", "least_change_taken_as_resolved": "1.45 J/m²"}, "contact potential": {"bar": "missed, with an error in a change of 0.41 eV, against a bar of 0.30 and 0.82 for predicting no change", "least_change_taken_as_resolved": "0.45 eV"}}}, "warnings": ["Nothing tests how far the two crystals would react in time, or whether this interface could be grown. Other faces, endings or oxygen contents can give very different values."], "substrate": {"formula": "PtSn2", "space_group": "Fm-3m", "lattice_lengths_A": [6.455, 6.455, 6.455], "face": "(111)", "cells_in_the_ending": 1, "outer_planes_before_relaxing": "Sn, Pt at 0.9 Å, Sn at 1.9 Å", "on_the_relaxed_bare_face": "each element's outermost atom lies at a depth of 0.0 Å for Sn and 1.1 Å for Pt", "bare_work_function_eV": 4.33}, "film": {"formula": "WB2", "space_group": "P6_3/mmc", "lattice_lengths_A": [3.006, 3.006, 13.93], "face": "(0001)", "cells_in_the_ending": 1, "outer_planes_before_relaxing": "W, B at 1.6 Å, B at 2.2 Å", "on_the_relaxed_bare_face": "each element's outermost atom lies at a depth of 0.0 Å for W and 1.5 Å for B", "note": "The lattice lengths are the unstrained crystal's, and the bare levels the strained film's.", "bare_work_function_eV": 4.91}, "fit": "7 cells of WB₂(0001) on 3 of PtSn₂(111), with [5-4-10] along [1-21], in 54.1 Å² and 120 atoms; the film is strained by −0.6% and −0.6% in the plane and +0.5% along its normal", "values": {"work_of_separation_J_per_m2": 2.6, "shortest_distance_across_A": 2.66, "contact_potential_eV": 0.59}, "standard_errors": {}, "definitions": {"work_of_separation_J_per_m2": "The energy to part the interface into two relaxed slabs, with the film still strained.", "shortest_distance_across_A": "The shortest distance between an atom of the substrate and one of the film.", "contact_potential_eV": "The film's work function less the substrate's, on the bare faces that join."}, "search": ["the learned potential PET-MAD, with D3's dispersion, relaxed 32 placings of 2 pairs of endings, and has a work of separation of 3.09 J/m² for this one", "PtSn₂ ends, before relaxing and in one cell of its face, in Sn, Pt at 0.9 Å, Sn at 1.9 Å", "WB₂ ends, before relaxing and in one cell of its face, in W, B at 1.6 Å, B at 2.2 Å"], "other_endings": [], "bonding": "shortest distance across 2.66 Å (W–Sn, the film's atom first); contacts within 1.17 times their covalent radii and 0.7 Å of both atoms' shortest: W–Sn 16.6 per nm² at 2.66–3.21 Å, W–Pt 12.9 per nm² at 3.05–3.37 Å", "structure": {"cell_A": [[0.0, 7.906, 0.0], [-6.846, -3.953, 0.0], [0.0, 0.0, 40.96]], "symbols": "Sn Pt Sn Sn Pt Sn Sn Pt Sn Sn Pt Sn Sn Pt Sn Sn Pt Sn Sn Pt Sn Sn Pt Sn Sn Pt Sn Sn Pt Sn Sn Pt Sn Sn Pt Sn B B W B B W B B W B B W B B W B B W B B W B B W B B W B B W B B W B B W B B W B B W B B W B B W B B W B B W B B W B B W B B W B B W B B W B B W B B W B B W B B W B B W", "substrate_atoms": 36, "positions_from_the_learned_potential_A": [[-4.57, 2.62, 6.7], [-4.56, -0.01, 7.81], [-2.28, 1.31, 8.59], [-4.56, -0.0, 10.51], [-2.28, 1.32, 11.43], [-4.56, 2.64, 12.36], [-2.28, 1.32, 14.22], [-4.6, 2.62, 15.16], [-4.57, 0.0, 16.06], [-4.65, 2.47, 17.98], [-4.58, 0.0, 19.34], [-2.14, 1.58, 19.68], [-0.0, 2.62, 6.7], [-6.85, 3.94, 7.81], [-4.56, 5.26, 8.59], [-0.0, 7.9, 10.51], [-4.56, 5.27, 11.43], [-6.85, -1.32, 12.36], [-4.56, 5.27, 14.22], [-6.82, -1.35, 15.16], [-0.0, 0.0, 16.19], [-6.67, -1.3, 17.98], [-0.01, 0.01, 19.15], [-4.42, 5.01, 19.68], [-2.28, 6.58, 6.7], [-2.28, 3.94, 7.81], [-6.84, 1.31, 8.59], [-2.28, 3.95, 10.51], [-6.85, 1.32, 11.43], [-2.28, 6.59, 12.36], [-6.85, 1.32, 14.22], [-2.27, -1.28, 15.16], [-2.28, 3.95, 15.88], [-2.39, -1.17, 17.98], [-2.29, 3.95, 18.48], [-0.32, 5.28, 19.68], [-2.95, -0.56, 34.24], [-2.62, 5.65, 34.26], [-1.32, 6.78, 32.67], [-2.62, 5.65, 31.08], [-1.32, 6.78, 30.43], [-2.62, 5.65, 28.87], [-2.95, -0.56, 27.26], [-1.32, 6.78, 27.26], [-2.61, 5.64, 25.66], [-1.32, 6.78, 24.07], [-2.6, 5.64, 23.4], [-1.29, 6.85, 21.9], [-0.01, 0.0, 34.24], [-6.53, 2.26, 34.26], [-5.23, 3.39, 32.67], [-6.54, 2.26, 31.08], [-5.23, 3.39, 30.43], [-6.54, 2.26, 28.87], [-0.01, 0.0, 27.26], [-5.23, 3.39, 27.26], [-6.54, 2.26, 25.67], [-5.23, 3.4, 24.07], [-6.54, 2.24, 23.42], [-5.31, 3.38, 21.9], [-0.99, 5.09, 34.24], [-0.67, 3.39, 34.26], [-6.21, 0.57, 32.67], [-0.67, 3.39, 31.08], [-6.21, 0.57, 30.43], [-0.67, 3.39, 28.87], [-0.99, 5.09, 27.26], [-6.21, 0.57, 27.26], [-0.68, 3.39, 25.66], [-6.23, 0.56, 24.12], [-0.69, 3.38, 23.4], [-6.12, 0.48, 21.97], [-3.93, 4.52, 34.24], [-3.6, 2.83, 34.26], [-2.3, 3.96, 32.67], [-3.6, 2.83, 31.08], [-2.29, 3.96, 30.43], [-3.6, 2.83, 28.87], [-3.93, 4.52, 27.26], [-2.3, 3.96, 27.26], [-3.6, 2.84, 25.66], [-2.3, 3.96, 24.04], [-3.6, 2.85, 23.4], [-2.3, 3.96, 21.81], [-4.9, 1.7, 34.24], [-4.58, 0.0, 34.26], [-3.28, 1.13, 32.67], [-4.58, 0.0, 31.08], [-3.27, 1.13, 30.43], [-4.58, 0.0, 28.87], [-4.91, 1.7, 27.26], [-3.28, 1.13, 27.26], [-4.58, 0.0, 25.7], [-3.27, 1.16, 24.12], [-4.58, 0.0, 23.53], [-3.4, 1.1, 21.97], [-5.88, -1.13, 34.24], [-5.56, -2.82, 34.26], [-4.26, -1.69, 32.67], [-5.56, -2.82, 31.08], [-4.25, -1.69, 30.43], [-5.56, -2.82, 28.87], [-5.88, -1.13, 27.26], [-4.25, -1.69, 27.26], [-5.56, -2.82, 25.67], [-4.24, -1.71, 24.12], [-5.53, -2.82, 23.42], [-4.22, -1.57, 21.97], [-1.97, 2.26, 34.24], [-1.64, 0.57, 34.26], [-0.34, 1.7, 32.67], [-1.64, 0.57, 31.08], [-0.34, 1.7, 30.43], [-1.64, 0.57, 28.87], [-1.97, 2.26, 27.26], [-0.34, 1.7, 27.26], [-1.64, 0.57, 25.67], [-0.34, 1.7, 24.07], [-1.66, 0.59, 23.42], [-0.29, 1.64, 21.91]], "relaxed_positions_A": [[-4.57, 2.62, 6.7], [-4.56, -0.01, 7.81], [-2.28, 1.31, 8.59], [-4.56, -0.0, 10.51], [-2.28, 1.32, 11.43], [-4.56, 2.64, 12.36], [-2.28, 1.32, 14.22], [-4.61, 2.63, 15.12], [-4.57, -0.0, 16.12], [-4.63, 2.47, 18.0], [-4.55, -0.03, 19.42], [-2.13, 1.56, 19.72], [-0.0, 2.62, 6.7], [-6.85, 3.94, 7.81], [-4.56, 5.26, 8.59], [-0.0, 7.9, 10.51], [-4.56, 5.27, 11.43], [-6.85, -1.32, 12.36], [-4.56, 5.27, 14.22], [-6.83, -1.34, 15.12], [0.01, 0.01, 16.23], [-6.66, -1.32, 18.0], [0.02, -0.01, 19.2], [-4.39, 5.01, 19.73], [-2.28, 6.58, 6.7], [-2.28, 3.94, 7.81], [-6.84, 1.31, 8.59], [-2.28, 3.95, 10.51], [-6.85, 1.32, 11.43], [-2.28, 6.59, 12.36], [-6.85, 1.32, 14.22], [-2.27, -1.28, 15.13], [-2.28, 3.95, 15.93], [-2.36, -1.18, 18.0], [-2.27, 3.93, 18.52], [-0.29, 5.25, 19.72], [-2.92, -0.56, 34.33], [-2.59, 5.65, 34.34], [-1.29, 6.78, 32.75], [-2.6, 5.65, 31.16], [-1.29, 6.78, 30.51], [-2.6, 5.65, 28.95], [-2.92, -0.56, 27.34], [-1.29, 6.78, 27.34], [-2.58, 5.64, 25.73], [-1.28, 6.76, 24.09], [-2.57, 5.64, 23.46], [-1.24, 6.83, 21.96], [0.01, 0.0, 34.33], [-6.51, 2.26, 34.34], [-5.21, 3.39, 32.75], [-6.51, 2.26, 31.16], [-5.2, 3.39, 30.51], [-6.51, 2.26, 28.95], [0.01, 0.0, 27.34], [-5.2, 3.39, 27.34], [-6.51, 2.26, 25.73], [-5.19, 3.39, 24.1], [-6.51, 2.24, 23.48], [-5.26, 3.4, 21.97], [-0.96, 5.08, 34.33], [-0.64, 3.39, 34.34], [-6.18, 0.56, 32.75], [-0.64, 3.39, 31.16], [-6.18, 0.57, 30.51], [-0.64, 3.39, 28.95], [-0.97, 5.08, 27.34], [-6.18, 0.57, 27.34], [-0.65, 3.39, 25.73], [-6.2, 0.55, 24.14], [-0.65, 3.37, 23.46], [-6.08, 0.46, 22.02], [-3.9, 4.52, 34.33], [-3.57, 2.82, 34.34], [-2.27, 3.95, 32.75], [-3.57, 2.82, 31.16], [-2.27, 3.95, 30.51], [-3.57, 2.83, 28.95], [-3.9, 4.52, 27.34], [-2.27, 3.95, 27.34], [-3.57, 2.83, 25.73], [-2.27, 3.95, 24.05], [-3.58, 2.84, 23.46], [-2.27, 3.94, 21.88], [-4.88, 1.69, 34.33], [-4.55, 0.0, 34.34], [-3.25, 1.13, 32.75], [-4.55, 0.0, 31.16], [-3.25, 1.13, 30.51], [-4.55, 0.0, 28.95], [-4.88, 1.7, 27.34], [-3.25, 1.13, 27.34], [-4.55, 0.0, 25.76], [-3.24, 1.15, 24.15], [-4.55, -0.0, 23.59], [-3.37, 1.09, 22.03], [-5.85, -1.13, 34.33], [-5.53, -2.82, 34.34], [-4.23, -1.69, 32.75], [-5.53, -2.82, 31.16], [-4.22, -1.69, 30.51], [-5.53, -2.82, 28.95], [-5.86, -1.13, 27.34], [-4.23, -1.69, 27.34], [-5.53, -2.83, 25.73], [-4.2, -1.71, 24.15], [-5.5, -2.81, 23.48], [-4.18, -1.56, 22.03], [-1.94, 2.26, 34.33], [-1.62, 0.57, 34.34], [-0.32, 1.69, 32.75], [-1.62, 0.57, 31.16], [-0.31, 1.69, 30.51], [-1.62, 0.57, 28.95], [-1.94, 2.26, 27.34], [-0.31, 1.7, 27.34], [-1.61, 0.56, 25.73], [-0.31, 1.69, 24.1], [-1.63, 0.58, 23.48], [-0.29, 1.61, 21.96]], "largest_force_eV_per_A": 0.045}, "run_times": ["structure search with the learned potential PET-MAD and D3 (120 atoms): 274 s on 16 vCPUs (AMD EPYC).", "r²SCAN+rVV10 relaxation of a slab in our DFT code, 3 runs (36 to 120 atoms): 30 to 116 s each on 16 vCPUs (AMD EPYC, Intel Xeon).", "r²SCAN+rVV10 single point of a slab in our DFT code, 3 runs (36 to 120 atoms): 34 to 439 s each on 16 vCPUs (AMD EPYC)."]}